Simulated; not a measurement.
{"formula": "KCeSiS4", "space_group": "P2_1", "property": "electronic permittivity and Born charges", "method": {"name": "HSE06 perturbation theory, with the ions held, on the structure from r²SCAN+rVV10, in its magnetic order", "program": "dft", "known_error": "In our tests of HSE06 on 15 magnetic insulators, beside four in which it gave no value or didn't finish, the electronic permittivity was typically 6% from the measured one, and no crystal's mean error was much over 10%, except in two compounds of Eu, whose values were 20 and 51% too high."}, "notes": ["The indices and the reflectance, at normal incidence, hold well below the gap and above the vibrations, and the polarisability is by Clausius and Mossotti's relation. A single permittivity is a mean over directions, and the single index and the reflectance follow from the mean electronic permittivity. The principal indices are listed lowest first, and the birefringence is their spread.", "Tensors have x along a and y in the plane of a and b, and a Born tensor is that of the atom at its site's listed position, with a row for each direction of the field. An element's sites are numbered in the structure's order.", "The structure's stability wasn't tested in HSE06.", "The remaining notes are on the crystal's structure and ground state.", "r²SCAN leaves the 4f electron of trivalent Ce at the Fermi level, which can make an insulator a metal. A partly filled 4f shell has several states in r²SCAN, and a calculation can end in one that is up to 0.1 eV per atom above the lowest.", "r²SCAN+rVV10 can choose the wrong magnetic order, or give one to a crystal that really has none."], "caution": "Some of these results are doubtful; see the notes after them.", "values": {"electronic_permittivity": 4.29, "refractive_index": 2.07, "principal_refractive_indices": [1.919, 2.119, 2.17], "birefringence": 0.251, "reflectance_below_the_gap": 0.122, "electronic_polarisability_Å3_per_formula_unit": 22.0, "electronic_permittivity_tensor": [[4.71, 0, -0.05], [0, 4.49, 0], [-0.05, 0, 3.68]], "born_charges_e": [{"site": "K", "mean": 1.36, "tensor": [[1.16, -0.01, -0.03], [0, 1.2, 0.01], [-0.08, -0.02, 1.72]]}, {"site": "Ce", "mean": 3.57, "tensor": [[4.57, -0.05, -0.09], [0.03, 3.78, -0.05], [0.14, 0.12, 2.36]]}, {"site": "Si", "mean": 2.3, "tensor": [[2.98, 0.07, 0], [0.06, 2.38, 0.27], [-0.37, 0.02, 1.56]]}, {"site": "S1", "mean": -1.77, "tensor": [[-2.46, 0.05, 0.09], [0.09, -1.08, 0.02], [0.3, 0.06, -1.76]]}, {"site": "S2", "mean": -1.86, "tensor": [[-2.29, 0.3, -0.2], [0.27, -1.87, -0.27], [-0.16, -0.15, -1.43]]}, {"site": "S3", "mean": -1.83, "tensor": [[-2.01, -0.02, 0.19], [-0.04, -2.29, 0.24], [0.12, 0.16, -1.19]]}, {"site": "S4", "mean": -1.78, "tensor": [[-1.95, 0, 0.03], [-0.02, -2.12, 0.2], [0.06, 0.07, -1.25]]}]}, "structure": {"cell": {"a": 6.536, "b": 6.608, "c": 8.562, "beta": 107.62}, "sites": [["K", "2a", 0.2253, 0, 0.4328], ["Ce", "2a", 0.2663, 0.0172, 0.9456], ["Si", "2a", 0.2876, 0.4887, 0.1874], ["S", "2a", 0.0935, 0.4893, 0.3429], ["S", "2a", 0.1003, 0.4556, 0.9366], ["S", "2a", 0.4829, 0.7516, 0.2205], ["S", "2a", 0.4852, 0.7495, 0.7659]], "relaxed_in": "r²SCAN+rVV10", "starting_structure": "a calculated one from the Materials Project"}, "ground_state": {"method": "r²SCAN+rVV10", "program": "dft", "energy_above_hull_meV_per_atom": 0, "magnetic_order": "ferromagnetic", "kind_of_order_is_decided_in_this_method": false}, "notes_on_the_results": {"notes": ["Where the gap without exact exchange is narrow or closed, as it is here, HSE06's electronic permittivity can be far off.", "The remaining notes are on the crystal's structure and ground state.", "The magnetic order is undecided, since the lowest states are too close to rank with confidence.", "The gap depends on the order: in r²SCAN+rVV10 and on the same k-points, another state, with opposed spins and no net moment, has a gap that is 0.06 eV wider.", "Beside the open 4f shell of trivalent Ce, the gap in r²SCAN+rVV10 usually opens at the 4f levels, and one of this size was typically a third of HSE06's in our tests."]}, "run_times": {"this_property": ["HSE06 single point (14 atoms, 24 k-points, spin-polarised): 19 min on 16 vCPUs (AMD EPYC).", "HSE06 DFPT permittivity and Born charges with their ground state (14 atoms, 24 k-points, spin-polarised): 74 min on 32 vCPUs (Intel Xeon).", "Together these used 44 vCPU-hours."]}}